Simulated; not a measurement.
{"formula": "Cu5V2O10", "space_group": "P2_1/c", "property": "electric field gradients and quadrupole couplings", "method": {"name": "r²SCAN", "program": "dft", "known_error": "In our tests on 74 crystals, none a known magnet or with a U, 83 quadrupole couplings lay typically 10% from the measured ones, but small ones can be far off, and in four salts with nearly degenerate d orbitals Fe's Mössbauer splittings were mostly 1.6 to 3 times too large."}, "notes": ["The gradients are for atoms at rest. Vzz is the tensor's principal value of largest size. A coupling is the size of eQVzz/h, for the isotope's tabulated quadrupole moment Q (Stone, IAEA, INDC(NDS)-0833, 2021). A site's number counts its element's sites in the structure's order.", "The gradients are those of the magnetic state, whose order, uneven filling of the orbitals or slight distortion can give a site a gradient or an asymmetry that the structure's symmetry forbids. Where it makes a site's atoms differ, the largest is given. An NQR line leaves out the hyperfine field of that order, which would split it.", "The remaining notes are on the crystal's structure and ground state.", "r²SCAN can choose the wrong magnetic order, or give one to a crystal that really has none."], "caution": "Some of these results are doubtful; see the notes after them.", "values": {"sites": {"Cu1": {"Vzz_1e21_V_per_m2": 10.5, "asymmetry": 0.95, "Vzz_axis": "towards a neighbouring O", "isotope": "63Cu", "quadrupole_coupling_size_MHz": 55.8, "highest_NQR_line_MHz": 31.9}, "Cu2": {"Vzz_1e21_V_per_m2": -8.16, "asymmetry": 0.16, "Vzz_axis": "at 87° to its shortest bond (to O)", "isotope": "63Cu", "quadrupole_coupling_size_MHz": 43.4, "highest_NQR_line_MHz": 21.8}, "Cu3": {"Vzz_1e21_V_per_m2": -9.09, "asymmetry": 0.38, "Vzz_axis": "at 84° to its shortest bond (to O)", "isotope": "63Cu", "quadrupole_coupling_size_MHz": 48.4, "highest_NQR_line_MHz": 24.8}, "Cu4": {"Vzz_1e21_V_per_m2": -8.63, "asymmetry": 0.02, "Vzz_axis": "at 85° to its shortest bond (to O)", "isotope": "63Cu", "quadrupole_coupling_size_MHz": 45.9, "highest_NQR_line_MHz": 23.0}, "Cu5": {"Vzz_1e21_V_per_m2": 14.9, "asymmetry": 0.69, "Vzz_axis": "towards a neighbouring O", "isotope": "63Cu", "quadrupole_coupling_size_MHz": 79.5, "highest_NQR_line_MHz": 42.8}, "V1": {"Vzz_1e21_V_per_m2": 1.43, "asymmetry": 0.35, "isotope": "51V", "quadrupole_coupling_size_MHz": 1.8, "highest_NQR_line_MHz": 0.381}, "V2": {"Vzz_1e21_V_per_m2": 2.09, "asymmetry": 0.48, "isotope": "51V", "quadrupole_coupling_size_MHz": 2.63, "highest_NQR_line_MHz": 0.55}, "O1": {"Vzz_1e21_V_per_m2": 2.55, "asymmetry": 0.7, "isotope": "17O", "quadrupole_coupling_size_MHz": 1.58, "highest_NQR_line_MHz": 0.44}, "O2": {"Vzz_1e21_V_per_m2": 3.31, "asymmetry": 0.38, "isotope": "17O", "quadrupole_coupling_size_MHz": 2.05, "highest_NQR_line_MHz": 0.598}, "O3": {"Vzz_1e21_V_per_m2": 3.0, "asymmetry": 0.63, "isotope": "17O", "quadrupole_coupling_size_MHz": 1.86, "highest_NQR_line_MHz": 0.523}, "O4": {"Vzz_1e21_V_per_m2": -3.84, "asymmetry": 0.43, "isotope": "17O", "quadrupole_coupling_size_MHz": 2.37, "highest_NQR_line_MHz": 0.688}, "O5": {"Vzz_1e21_V_per_m2": -4.01, "asymmetry": 0.32, "isotope": "17O", "quadrupole_coupling_size_MHz": 2.48, "highest_NQR_line_MHz": 0.73}, "O6": {"Vzz_1e21_V_per_m2": -4.66, "asymmetry": 0.92, "isotope": "17O", "quadrupole_coupling_size_MHz": 2.88, "highest_NQR_line_MHz": 0.773}, "O7": {"Vzz_1e21_V_per_m2": -4.67, "asymmetry": 0.32, "isotope": "17O", "quadrupole_coupling_size_MHz": 2.89, "highest_NQR_line_MHz": 0.85}, "O8": {"Vzz_1e21_V_per_m2": -4.72, "asymmetry": 0.53, "isotope": "17O", "quadrupole_coupling_size_MHz": 2.92, "highest_NQR_line_MHz": 0.834}, "O9": {"Vzz_1e21_V_per_m2": 4.16, "asymmetry": 0.23, "isotope": "17O", "quadrupole_coupling_size_MHz": 2.58, "highest_NQR_line_MHz": 0.765}, "O10": {"Vzz_1e21_V_per_m2": 4.31, "asymmetry": 0.42, "isotope": "17O", "quadrupole_coupling_size_MHz": 2.67, "highest_NQR_line_MHz": 0.774}}}, "structure": {"cell": {"a": 8.376, "b": 6.183, "c": 16.195, "beta": 108.29}, "sites": [["Cu", "4e", 0.0245, 0.0704, 0.0875], ["Cu", "4e", 0.0609, 0.576, 0.1033], ["Cu", "4e", 0.159, 0.1333, 0.7812], ["Cu", "4e", 0.2696, 0.2339, 0.9806], ["Cu", "4e", 0.3688, 0.1991, 0.6727], ["V", "4e", 0.2164, 0.669, 0.8309], ["V", "4e", 0.4358, 0.6865, 0.6066], ["O", "4e", 0.0382, 0.1926, 0.9743], ["O", "4e", 0.0737, 0.6544, 0.7277], ["O", "4e", 0.1317, 0.1991, 0.6604], ["O", "4e", 0.1716, 0.0465, 0.3919], ["O", "4e", 0.1878, 0.5797, 0.3744], ["O", "4e", 0.2928, 0.6198, 0.1133], ["O", "4e", 0.3328, 0.0649, 0.0855], ["O", "4e", 0.3962, 0.1594, 0.7978], ["O", "4e", 0.4055, 0.6502, 0.8199], ["O", "4e", 0.4901, 0.2473, 0.4739]], "relaxed_in": "r²SCAN", "starting_structure": "a measured one from the Crystallography Open Database"}, "ground_state": {"method": "r²SCAN", "program": "dft", "energy_above_hull_meV_per_atom": 14, "magnetic_order": "ferrimagnetic"}, "notes_on_the_results": {"notes": ["By Löwdin's projections, Cu1's d orbitals hold 9.29 electrons, and dxy + dx²−y² − (dxz + dyz)/2 − dz² is +0.51, with z along the axis of Vzz; Cu3's d orbitals hold 9.29 electrons, and dxy + dx²−y² − (dxz + dyz)/2 − dz² is −0.56, with z along the axis of Vzz; Cu5's d orbitals hold 9.26 electrons, and dxy + dx²−y² − (dxz + dyz)/2 − dz² is +0.54, with z along the axis of Vzz. These counts move charge from anions to cations, so they compare only between sites with like neighbours, and to about 0.03 electron. A positive imbalance makes Vzz more positive, but uneven p orbitals, which aren't counted, often outweigh it.", "Where the asymmetry is near 1, Vzz's sign and axis say little.", "The remaining notes are on the crystal's structure and ground state.", "Without a U, the gap in r²SCAN of a compound with moments on an open d shell can be several times too narrow."]}, "run_times": {"this_property": ["r²SCAN single point with electric field gradients (68 atoms, 48 k-points, spin-polarised): 3.7 min on 16 vCPUs (AMD EPYC).", "r²SCAN single point (68 atoms, 48 k-points, spin-polarised): 4.8 min on 16 vCPUs (AMD EPYC).", "Together these used 2.3 vCPU-hours."]}}